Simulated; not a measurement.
{"formula": "La4IrTe3", "space_group": "Cmmm", "property": "electric field gradients and quadrupole couplings", "method": {"name": "r²SCAN+rVV10", "program": "dft", "known_error": "These runs use's own PAW data, which differ from the ground state's."}, "notes": ["The gradients are for atoms at rest. Vzz is the tensor's principal value of largest size. A coupling is the size of eQVzz/h, for the isotope's tabulated quadrupole moment Q (Stone, IAEA, INDC(NDS)-0833, 2021). A site's number counts its element's sites in the structure's order.", "Spin–orbit coupling is left out, which can move the gradients at and beside Ir and Te. In our tests it moved some heavy elements' by next to nothing, and Bi's in Bi₂Se₃ by over half."], "caution": "The crystal's structure or ground state is in some doubt; see the notes after the results.", "structure": {"cell": {"a": 9.236, "b": 12.893, "c": 4.361}, "sites": [["La", "4g", 0.2928, 0, 0], ["La", "4j", 0, 0.261, 0.5], ["Ir", "2c", 0.5, 0, 0.5], ["Te", "2d", 0, 0, 0.5], ["Te", "4e", 0.25, 0.25, 0]], "relaxed_in": "r²SCAN+rVV10", "starting_structure": "a calculated one from the Alexandria database"}, "values": {"sites": {"La1": {"Vzz_1e21_V_per_m2": -3.93, "asymmetry": 0.56, "isotope": "139La", "quadrupole_coupling_size_MHz": 19.6, "highest_NQR_line_MHz": 4.05}, "La2": {"Vzz_1e21_V_per_m2": -3.44, "asymmetry": 0.31, "isotope": "139La", "quadrupole_coupling_size_MHz": 17.1, "highest_NQR_line_MHz": 3.63}, "Ir": {"Vzz_1e21_V_per_m2": -40.7, "asymmetry": 0.22, "Vzz_axis": "along b (towards a neighbouring La)", "isotope": "191Ir", "quadrupole_coupling_size_MHz": 803, "highest_NQR_line_MHz": 405}, "Te1": {"Vzz_1e21_V_per_m2": -5.19, "asymmetry": 0.68}, "Te2": {"Vzz_1e21_V_per_m2": 0.91, "asymmetry": 0.42}}}, "ground_state": {"method": "r²SCAN+rVV10", "program": "dft", "energy_above_hull_meV_per_atom": 35, "magnetic_order": "none"}, "notes_on_the_results": {"notes": ["By Löwdin's projections in the DFT code, Ir's d orbitals hold 8.10 electrons, and dxy + dx²−y² − (dxz + dyz)/2 − dz² is +0.05, with z along the axis of Vzz. These counts move charge from anions to cations, so they compare only between sites with like neighbours, and to about 0.03 electron. A positive imbalance makes Vzz more positive, but uneven p orbitals, which aren't counted, often outweigh it.", "The gradient at Ir is less sure than the known error says.", "At La1, La2, Te1 and Te2, a coarser mesh of k-points may change the gradient by up to a quarter, or by 0.04 × 10²¹ V/m² where it is small.", "The remaining notes are on the crystal's structure and ground state.", "Another structure of this formula, one built by analogy with a form of La₄GaTe₃, in space group P2/c, lies 28 meV per atom below the crystal."]}, "run_times": {"this_property": ["r²SCAN+rVV10 single point with electric field gradients (8 atoms, 1,620 k-points): 2.2 min on 4 vCPUs (Intel Xeon).", "r²SCAN+rVV10 single point with electric field gradients on a coarser k-mesh as a check (8 atoms, 768 k-points): 1.7 min on 4 vCPUs (Intel Xeon).", "r²SCAN+rVV10 single point (8 atoms, 336 k-points): 48 s on 4 vCPUs (AMD EPYC).", "Together these used 19 vCPU-minutes."]}}